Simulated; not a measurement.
{"formula": "MnAu2(CN)8·8H2O", "space_group": "P-1", "property": "magnetocrystalline anisotropy and orbital moments", "method": {"name": "r²SCAN with spin–orbit coupling, in the projected form, by second variation", "program": "dft", "known_error": "On insulators with first-row d³ or high-spin d⁵ ions in our tests, it missed the measured anisotropy by up to 0.35 meV per magnetic atom. On eight of those in the DFT code, second variation missed by up to 0.13 meV, which was half of that crystal's measured value, and gave the wrong sign for one with a tiny anisotropy. r²SCAN has no unique form for spins that can tilt. On 60 random magnets with small cells, in the DFT code but with older PAW data and coarser k-meshes, the spin–orbit part in its multicollinear form, which we trust less, differed from the projected form's by a median of 21%, and had the other sign for 6. In the projected form, second variation came within 10% of self-consistent runs for 56 of the 58 of those that had both."}, "notes": ["These values belong to the calculated collinear order, which may well not be the real one, and another order would have others.", "With so heavy an element, second variation can be a third off a self-consistent result.", "The anisotropy is for 0 K, and includes the dipolar energy.", "The remaining notes are on the crystal's structure and ground state.", "Without a U, the gap in r²SCAN+rVV10 of a compound with moments on an open d shell can be several times too narrow.", "r²SCAN+rVV10 can choose the wrong magnetic order, or give one to a crystal that really has none."], "caution": "Some of these results are doubtful; see the notes after them.", "values": {"anisotropy_constant_MJ_per_m3": 0.0041, "anisotropy_energy_meV_per_magnetic_atom": 0.013, "easy_axis": "[0.20 1 0.65]", "hard_axis": "[1 0.40 −0.24]", "direction_is_clear_of_the_known_error": false, "spin_magnetisation_T": 0.11}, "structure": {"cell": {"a": 6.406, "b": 8.312, "c": 10.249, "alpha": 93.72, "beta": 104.51, "gamma": 99.54}, "sites": [["Mn", "1a", 0, 0, 0], ["Au", "1f", 0.5, 0, 0.5], ["Au", "1g", 0, 0.5, 0.5], ["C", "2i", 0.0063, 0.4248, 0.6813], ["C", "2i", 0.0984, 0.7299, 0.5891], ["C", "2i", 0.3272, 0.0077, 0.3103], ["C", "2i", 0.4519, 0.2236, 0.5525], ["O", "2i", 0.0181, 0.2654, 0.0303], ["O", "2i", 0.2671, 0.0324, 0.9074], ["O", "2i", 0.4013, 0.4518, 0.163], ["O", "2i", 0.4118, 0.7018, 0.0007], ["N", "2i", 0.0158, 0.3844, 0.7878], ["N", "2i", 0.156, 0.8628, 0.6422], ["N", "2i", 0.2312, 0.0128, 0.1997], ["N", "2i", 0.4271, 0.3536, 0.5842], ["H", "2i", 0.0206, 0.3112, 0.944], ["H", "2i", 0.1478, 0.3315, 0.0972], ["H", "2i", 0.2435, -0.0042, 0.8118], ["H", "2i", 0.262, 0.7227, 0.973], ["H", "2i", 0.3928, 0.125, 0.9355], ["H", "2i", 0.4059, 0.6181, 0.0642], ["H", "2i", 0.4727, 0.4969, 0.2567], ["H", "2i", 0.4995, 0.393, 0.1265]], "relaxed_in": "r²SCAN+rVV10", "starting_structure": "a measured one from the Crystallography Open Database"}, "ground_state": {"method": "r²SCAN+rVV10", "program": "dft", "energy_above_hull_meV_per_atom": 299, "magnetic_order": "ferromagnetic", "kind_of_order_is_decided_in_this_method": false}, "notes_on_the_results": {"notes": ["Spin–orbit coupling is added to the collinear state by second variation. In r²SCAN the spin moments within atomic spheres are Mn 4.22 μB. Without spin–orbit coupling, and on a rough k-mesh, the gap is about 1.8 eV.", "The easiest direction comes out as [0.20 1 0.65]. Spins along [1 −0.49 0.72] cost 0.0131 meV per magnetic atom more, and along [1 0.40 −0.24], the hardest, 0.1420. The barrier between the first two is K = 0.0041 MJ/m³. K is less than semilocal functionals usually miss by in an insulator, so which direction is easier isn't settled.", "In meV per magnetic atom, the energy along [1 −0.49 0.72] less that along [0.20 1 0.65] is made of +0.0136 from spin–orbit coupling in second variation and −0.0005 from the dipolar fields between the atoms (without a sample's shape). Half the change in each element's spin–orbit energy is Mn +0.0147, Au +0.0005, C −0.0002, O −0.0002, N −0.0010, H +0.0000. That splits what two elements cause together equally between them, and would add up to the first part if second order were exact.", "Orbital moments projected on orthogonalised (Löwdin) atomic orbitals are all under 0.002 μB.", "The anisotropy field 2|K|/M would be 0.091 T and the hardness 0.63, but no field, magnetic hardness or energy product is given as a value, since K's sign isn't settled.", "The dipolar part is summed over the spin density of the run without spin–orbit coupling. It leaves out each atom's field on itself, taking an atom to be all the points that lie nearest to it. With touching spheres as the atoms, it would be −0.0013 meV per magnetic atom, in place of −0.0005.", "In its projected form, r²SCAN sees the spin density only along the direction that is being tested, so a tilt of the spins away from that direction has no exchange field.", "The finest k-mesh has 192 points, with a smearing of 0.05 eV. The directions are compared by their free energies at that smearing. The PAW data and the cutoff, of 594 eV, are the defaults of the DFT code.", "The remaining notes are on the crystal's structure and ground state.", "Its volume ends 7% smaller than in the measured structure from which it began. The calculation leaves out thermal and zero-point expansion.", "The magnetic order is undecided, since the lowest states are too close to rank with confidence."]}, "run_times": {"this_property": ["r²SCAN single point (43 atoms, 24 k-points, spin-polarised): 31 s on 8 vCPUs (Intel Xeon).", "NumPy and SciPy, dipolar sum over the spin density: 40 s on 8 vCPUs (Intel Xeon).", "r²SCAN single point with force-theorem magnetic anisotropy, continued from the converged state, 2 runs (43 atoms, 24 k-points, spin-polarised): 77 s and 4.5 min (192-point k-mesh for the non-self-consistent bands) on 8 vCPUs (Intel Xeon).", "Together these used 55 vCPU-minutes."]}}